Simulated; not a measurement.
{"series": "A free film of tetragonal (P4₂/nmc) ZrO2 with (001) faces, 4 layers of cations thick, at its crystal's own lattice, with both faces ended alike", "what_changes": "the ending", "about": "These values are gathered from the members' own records, and the series may have further members that aren't given here. A pair of members is compared in the methods that have both. The methods disagree on it if two put it in opposite orders, each by more than any stated margin, and it's otherwise too close to tell if one is within that margin. Signs are counted likewise. A percentage is null where the mean size is within the margin. Agreement between methods doesn't show that they're right.", "quantities": [{"quantity": "the film's gap, in eV", "methods_and_checks": [{"for": ["bare"], "about": "Single points, in VASP unless another code is named, on r²SCAN+rVV10 structures that the learned potential PET-MAD searched, at 0 K with static nuclei. One-shot HSE06 is HSE06's energy and levels on r²SCAN+rVV10's orbitals, without self-consistency. The crystals' ionisation energies in HSE06, one-shot or self-consistent, against 9 from photoemission on oxides and GaN: 7% off on average (our mark is 10%), and 3 are too large in size; the changes between them are 71% off (mark 50%), and 24 of 27 go the right way. This missed our marks. A search with twice the effort, from another seed, found a lower form, by over 0.02 J/m², in 0 of 40 bare films that keep their phase. The largest gain was 0.00 J/m², or 0% of their mean surface energy. The records give the forms so found, but a film with no such start may have missed as much. One-shot gaps are wider than self-consistent ones by 10% in TiO2, 32% in CeO2, and within 5% of them in our other compounds that had both."}, {"for": ["2 × (H2O taken up) on each face"], "about": "Single points, in VASP unless another code is named, on r²SCAN+rVV10 structures that the learned potential PET-MAD searched, at 0 K with static nuclei. One-shot HSE06 is HSE06's energy and levels on r²SCAN+rVV10's orbitals, without self-consistency. The crystals' ionisation energies in HSE06, one-shot or self-consistent, against 9 from photoemission on oxides and GaN: 7% off on average (our mark is 10%), and 3 are too large in size; the changes between them are 71% off (mark 50%), and 24 of 27 go the right way. This missed our marks. A search with twice the effort, from another seed, found a lower form, by over 0.02 J/m², in 3 of 34 films with an ending or moved ions that keep their phase. The largest gain was 0.09 J/m², or 8% of their mean surface energy. The records give the forms so found, but a film with no such start may have missed as much. With hydrogen on the faces, the levels depend on which of several nearly tied arrangements is lowest. In 33 of our first 94 watered films with several forms, those within 0.1 eV of each other differed by over 0.5 eV in the vacuum's step, and by up to 1.9 eV, or 30% of an ionisation energy. One-shot gaps are wider than self-consistent ones by 10% in TiO2, 32% in CeO2, and within 5% of them in our other compounds that had both."}, {"for": ["2 × (O replaced by 2 F) on each face"], "about": "Single points, in VASP unless another code is named, on r²SCAN+rVV10 structures that the learned potential PET-MAD searched, at 0 K with static nuclei. One-shot HSE06 is HSE06's energy and levels on r²SCAN+rVV10's orbitals, without self-consistency. The crystals' ionisation energies in HSE06, one-shot or self-consistent, against 9 from photoemission on oxides and GaN: 7% off on average (our mark is 10%), and 3 are too large in size; the changes between them are 71% off (mark 50%), and 24 of 27 go the right way. This missed our marks. A search with twice the effort, from another seed, found a lower form, by over 0.02 J/m², in 3 of 34 films with an ending or moved ions that keep their phase. The largest gain was 0.09 J/m², or 8% of their mean surface energy. The records give the forms so found, but a film with no such start may have missed as much. One-shot gaps are wider than self-consistent ones by 10% in TiO2, 32% in CeO2, and within 5% of them in our other compounds that had both."}], "members": [{"member": "bare", "r²SCAN+rVV10": 3.94, "one-shot HSE06": 5.16, "HSE06": 5.04}, {"member": "2 × (H2O taken up) on each face", "note": "A film that we count as having left this phase is 0.25 J/m² lower in r²SCAN+rVV10. Any faces with which it leaves its phase are passed over, so its faces needn't be those that it has at other thicknesses.", "r²SCAN+rVV10": 4.62, "one-shot HSE06": 5.57, "HSE06": 5.35}, {"member": "2 × (O replaced by 2 F) on each face", "note": "It has left its phase, as it was cut, and its middle fits the polar orthorhombic (Pca2₁) crystal.", "r²SCAN+rVV10": 4.38, "one-shot HSE06": 5.63, "HSE06": 5.55}], "agreement": {"margin": 0.05, "all methods": {"on_each_member's_sign": {"agree": 3, "disagree": 0}, "on_each_pair's_order": {"agree": 2, "disagree": 1}}, "one-shot HSE06 against r²SCAN+rVV10": {"on_each_member's_sign": {"agree": 3, "disagree": 0}, "on_each_pair's_order": {"agree": 2, "disagree": 1}, "mean_difference": 1.14, "mean_absolute_difference_as_percent_of_the_mean_size": 26.4, "mean_absolute_difference_in_changes_between_members_as_percent_of_their_mean_size": 44.1}, "HSE06 against r²SCAN+rVV10": {"on_each_member's_sign": {"agree": 3, "disagree": 0}, "on_each_pair's_order": {"agree": 2, "disagree": 1}, "mean_difference": 1.0, "mean_absolute_difference_as_percent_of_the_mean_size": 23.2, "mean_absolute_difference_in_changes_between_members_as_percent_of_their_mean_size": 64.7}}}, {"quantity": "the crystal's ionisation energy through the film's faces, as their mean, in eV", "methods_and_checks": [{"for": ["bare"], "about": "Single points, in VASP unless another code is named, on r²SCAN+rVV10 structures that the learned potential PET-MAD searched, at 0 K with static nuclei. One-shot HSE06 is HSE06's energy and levels on r²SCAN+rVV10's orbitals, without self-consistency. The crystals' ionisation energies in HSE06, one-shot or self-consistent, against 9 from photoemission on oxides and GaN: 7% off on average (our mark is 10%), and 3 are too large in size; the changes between them are 71% off (mark 50%), and 24 of 27 go the right way. This missed our marks. A search with twice the effort, from another seed, found a lower form, by over 0.02 J/m², in 0 of 40 bare films that keep their phase. The largest gain was 0.00 J/m², or 0% of their mean surface energy. The records give the forms so found, but a film with no such start may have missed as much. One-shot gaps are wider than self-consistent ones by 10% in TiO2, 32% in CeO2, and within 5% of them in our other compounds that had both."}, {"for": ["2 × (H2O taken up) on each face"], "about": "Single points, in VASP unless another code is named, on r²SCAN+rVV10 structures that the learned potential PET-MAD searched, at 0 K with static nuclei. One-shot HSE06 is HSE06's energy and levels on r²SCAN+rVV10's orbitals, without self-consistency. The crystals' ionisation energies in HSE06, one-shot or self-consistent, against 9 from photoemission on oxides and GaN: 7% off on average (our mark is 10%), and 3 are too large in size; the changes between them are 71% off (mark 50%), and 24 of 27 go the right way. This missed our marks. A search with twice the effort, from another seed, found a lower form, by over 0.02 J/m², in 3 of 34 films with an ending or moved ions that keep their phase. The largest gain was 0.09 J/m², or 8% of their mean surface energy. The records give the forms so found, but a film with no such start may have missed as much. With hydrogen on the faces, the levels depend on which of several nearly tied arrangements is lowest. In 33 of our first 94 watered films with several forms, those within 0.1 eV of each other differed by over 0.5 eV in the vacuum's step, and by up to 1.9 eV, or 30% of an ionisation energy. One-shot gaps are wider than self-consistent ones by 10% in TiO2, 32% in CeO2, and within 5% of them in our other compounds that had both."}, {"for": ["2 × (O replaced by 2 F) on each face"], "about": "Single points, in VASP unless another code is named, on r²SCAN+rVV10 structures that the learned potential PET-MAD searched, at 0 K with static nuclei. One-shot HSE06 is HSE06's energy and levels on r²SCAN+rVV10's orbitals, without self-consistency. The crystals' ionisation energies in HSE06, one-shot or self-consistent, against 9 from photoemission on oxides and GaN: 7% off on average (our mark is 10%), and 3 are too large in size; the changes between them are 71% off (mark 50%), and 24 of 27 go the right way. This missed our marks. A search with twice the effort, from another seed, found a lower form, by over 0.02 J/m², in 3 of 34 films with an ending or moved ions that keep their phase. The largest gain was 0.09 J/m², or 8% of their mean surface energy. The records give the forms so found, but a film with no such start may have missed as much. One-shot gaps are wider than self-consistent ones by 10% in TiO2, 32% in CeO2, and within 5% of them in our other compounds that had both."}], "members": [{"member": "bare", "r²SCAN+rVV10": 7.98, "one-shot HSE06": 8.71, "HSE06": 8.73}, {"member": "2 × (H2O taken up) on each face", "note": "A film that we count as having left this phase is 0.25 J/m² lower in r²SCAN+rVV10. Any faces with which it leaves its phase are passed over, so its faces needn't be those that it has at other thicknesses.", "r²SCAN+rVV10": 5.36, "one-shot HSE06": 6.09, "HSE06": 6.05}, {"member": "2 × (O replaced by 2 F) on each face", "note": "It has left its phase, as it was cut, and its middle fits the polar orthorhombic (Pca2₁) crystal."}], "agreement": {"margin": 0.05, "all methods": {"on_each_member's_sign": {"agree": 2, "disagree": 0}, "on_each_pair's_order": {"agree": 1, "disagree": 0}}, "one-shot HSE06 against r²SCAN+rVV10": {"on_each_member's_sign": {"agree": 2, "disagree": 0}, "on_each_pair's_order": {"agree": 1, "disagree": 0}, "mean_difference": 0.73, "mean_absolute_difference_as_percent_of_the_mean_size": 10.9, "mean_absolute_difference_in_changes_between_members_as_percent_of_their_mean_size": 0.0}, "HSE06 against r²SCAN+rVV10": {"on_each_member's_sign": {"agree": 2, "disagree": 0}, "on_each_pair's_order": {"agree": 1, "disagree": 0}, "mean_difference": 0.72, "mean_absolute_difference_as_percent_of_the_mean_size": 10.8, "mean_absolute_difference_in_changes_between_members_as_percent_of_their_mean_size": 2.3}}}, {"quantity": "the mean surface stress, in N/m", "methods_and_checks": [{"for": ["bare"], "about": "Single points, in VASP unless another code is named, on r²SCAN+rVV10 structures that the learned potential PET-MAD searched, at 0 K with static nuclei. One-shot HSE06 is HSE06's energy and levels on r²SCAN+rVV10's orbitals, without self-consistency. It hasn't been checked against measurements. A search with twice the effort, from another seed, found a lower form, by over 0.02 J/m², in 0 of 40 bare films that keep their phase. The largest gain was 0.00 J/m², or 0% of their mean surface energy. The records give the forms so found, but a film with no such start may have missed as much."}, {"for": ["2 × (H2O taken up) on each face", "2 × (O replaced by 2 F) on each face"], "about": "Single points, in VASP unless another code is named, on r²SCAN+rVV10 structures that the learned potential PET-MAD searched, at 0 K with static nuclei. One-shot HSE06 is HSE06's energy and levels on r²SCAN+rVV10's orbitals, without self-consistency. It hasn't been checked against measurements. A search with twice the effort, from another seed, found a lower form, by over 0.02 J/m², in 3 of 34 films with an ending or moved ions that keep their phase. The largest gain was 0.09 J/m², or 8% of their mean surface energy. The records give the forms so found, but a film with no such start may have missed as much."}], "members": [{"member": "bare", "r²SCAN+rVV10": 1.85}, {"member": "2 × (H2O taken up) on each face", "note": "A film that we count as having left this phase is 0.25 J/m² lower in r²SCAN+rVV10. Any faces with which it leaves its phase are passed over, so its faces needn't be those that it has at other thicknesses.", "r²SCAN+rVV10": -0.44}, {"member": "2 × (O replaced by 2 F) on each face", "note": "It has left its phase, as it was cut, and its middle fits the polar orthorhombic (Pca2₁) crystal."}]}]}